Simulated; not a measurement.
{"material": "Os(0001) on ReO₃(110) (rhenium trioxide structure)", "family": "metal films on metallic oxides", "design": {"metal": "Os(0001)", "substrate": "ReO3(110)"}, "interface": "Os(0001) on ReO₃(110) (rhenium trioxide structure)", "metal_structure": "hcp", "model": "A clean film on a clean face, at 0 K. It is strained to a common cell with at least six of its atoms to a layer, and never to a smaller one or a multiple of that, even where the two lattices match, so it usually meets the face at many different sites. The work of adhesion is the work to part them, or twice the metal's surface energy if that is less. The contact angle follows from it by the Young–Dupré equation.", "method": "r²SCAN+rVV10 with PAW at 450 eV, in the DFT code. The learned potential PET-MAD searched for the face's reconstruction and the film's placing, and DFT relaxed the lowest that it found, with the ceramic's lower half held and the film's outer layers rigid. There is no dipole correction. The ceramic's surface energy is that of the lowest reconstruction that PET-MAD found in short searches of the face's smallest cell and of larger ones, by r²SCAN+rVV10, with its own PAW datasets and a smooth cutoff centred on 540 eV. It was relaxed on the slab's top, and the underside's share was taken off, so that the value is for a slab with it on both faces. A longer search might lower it. Each material's crystal, the ceramic's surface energy, the metal's and an insulator's band edges were calculated once beforehand, and aren't among this design's timed runs. The crystals and edges are from the DFT code, and a surface energy whose method isn't given above is from the DFT code.", "check_against_measurements": {"summary": "No measurement of wetting was found for these crystals, so the values are unchecked. On insulating oxides and halides, the same method's changes were 0.73 J/m² off, against 0.84 for predicting none.", "properties": {}}, "known_limit": "There is no Hubbard U, and no spin unless the metal is a magnet, so the oxide's metal ions at the cut face may be poorly described.", "warnings": ["This face is polar, so half of its outermost plane was moved to the slab's other side. A real one may be compensated otherwise."], "caution": "Some of these results are doubtful; see the notes after them.", "work_of_adhesion_J_per_m2": null, "work_to_part_J_per_m2": null, "work_to_part_before_sides_relax_J_per_m2": null, "work_to_part_by_PET_MAD_J_per_m2": null, "given_back_as_sides_relax_J_per_m2": null, "contact_angle_degrees": null, "metal_surface_energy_J_per_m2": 3.64, "ceramic_surface_energy_mean_of_both_faces_J_per_m2": 0.85, "first_layer_above_highest_ceramic_atom_angstrom": 2.01, "first_layer_to_nearest_ceramic_atom": {"Os–O": {"least_angstrom": 1.98, "mean_angstrom": 2.86, "film_atoms": 12, "film_atoms_near_the_least": 4, "near_means_within_angstrom": 0.35}, "Os–Re": {"least_angstrom": 3.73, "mean_angstrom": 4.15, "film_atoms": 12, "film_atoms_near_the_least": 4, "near_means_within_angstrom": 0.35}}, "in_the_top_angstrom_of_a_cell_of_the_bare_face": "1 O, for the reconstruction under the film", "area_angstrom2": 79.1, "film_principal_strains": [0.0546, -0.0313], "angle_as_laid_between_film_shortest_in_plane_bond_and_face_shortest_repeat_degrees": 27.9, "k_mesh": [5, 2, 1], "crystals": ["ReO₃ is indexed in Pm-3m, with a = 3.740 Å, as DFT relaxed it. It started from the Crystallography Open Database's entry 1010031, which PET-MAD relaxed first."], "structure_relaxed_by_PET_MAD": {"cell_angstrom": [[-5.29, 0.0, 0.0], [0.0, -14.961, 0.0], [0.0, 0.0, 30.649]], "elements": ["O", "O", "O", "O", "Re", "Re", "Re", "Re", "O", "O", "O", "O", "O", "O", "O", "O", "O", "O", "O", "O", "Re", "Re", "Re", "Re", "O", "O", "O", "O", "O", "O", "O", "O", "O", "O", "O", "O", "Re", "Re", "Re", "Re", "O", "O", "O", "O", "O", "O", "O", "O", "O", "O", "O", "O", "Re", "Re", "Re", "Re", "O", "O", "O", "O", "O", "O", "O", "O", "Os", "Os", "Os", "Os", "Os", "Os", "Os", "Os", "Os", "Os", "Os", "Os", "Os", "Os", "Os", "Os", "Os", "Os", "Os", "Os", "Os", "Os", "Os", "Os", "Os", "Os", "Os", "Os", "Os", "Os", "Os", "Os", "Os", "Os", "Os", "Os", "Os", "Os", "Os", "Os", "Os", "Os", "Os", "Os", "Os", "Os", "Os", "Os"], "positions_angstrom": [[-0.023, -11.22, 5.5], [-0.023, -7.48, 5.5], [-0.023, -3.739, 5.5], [-0.023, -14.96, 5.5], [-5.28, -11.224, 7.196], [-5.28, -7.484, 7.196], [-5.28, -3.743, 7.196], [-5.28, -0.003, 7.196], [-5.279, -9.351, 7.261], [-5.279, -5.611, 7.261], [-5.279, -1.871, 7.261], [-5.279, -13.092, 7.261], [-3.839, -11.221, 8.269], [-3.839, -7.48, 8.269], [-3.839, -3.74, 8.269], [-3.839, -14.961, 8.269], [-1.383, -11.221, 8.324], [-1.383, -7.48, 8.324], [-1.383, -3.74, 8.324], [-1.383, -14.961, 8.324], [-2.642, -11.221, 9.772], [-2.642, -7.48, 9.772], [-2.642, -3.74, 9.772], [-2.642, -14.961, 9.772], [-2.646, -9.35, 9.753], [-2.646, -5.61, 9.753], [-2.646, -1.87, 9.753], [-2.646, -13.091, 9.753], [-1.322, -11.221, 11.059], [-1.322, -7.481, 11.059], [-1.322, -3.74, 11.059], [-1.322, 0.0, 11.059], [-3.967, -11.221, 11.059], [-3.967, -7.481, 11.059], [-3.967, -3.74, 11.059], [-3.967, 0.0, 11.059], [-0.012, -11.238, 12.362], [0.012, -7.468, 12.361], [0.01, -3.757, 12.36], [-0.011, 0.013, 12.362], [-5.29, -9.354, 12.479], [-5.27, -5.613, 12.322], [-5.292, -1.873, 12.479], [-5.304, -13.094, 12.321], [-4.047, -11.365, 13.816], [-4.006, -7.378, 13.816], [-4.011, -3.848, 13.821], [-4.042, -14.828, 13.81], [-1.313, -11.334, 13.792], [-1.268, -7.344, 13.794], [-1.269, -3.889, 13.792], [-1.306, -14.851, 13.796], [-2.698, -11.214, 14.966], [-2.598, -7.49, 14.963], [-2.6, -3.733, 14.961], [-2.695, -14.97, 14.964], [-2.647, -9.353, 14.762], [-2.665, -5.613, 15.257], [-2.64, -1.873, 14.756], [-2.631, -13.094, 15.261], [-3.25, -10.94, 16.653], [-2.045, -7.767, 16.65], [-2.073, -3.457, 16.656], [-3.256, -0.293, 16.647], [-3.333, -5.624, 18.766], [-5.922, -5.601, 18.763], [-4.641, -8.076, 18.751], [-3.296, -10.634, 18.64], [-7.282, -8.034, 18.643], [-5.934, -10.639, 18.755], [-4.652, -13.084, 18.763], [-3.294, -15.515, 18.641], [-7.24, -13.103, 18.766], [-5.932, -15.559, 18.752], [-4.644, -18.117, 18.755], [-7.283, -18.114, 18.644], [-4.629, -4.723, 20.837], [-7.274, -4.706, 20.821], [-5.958, -7.224, 20.814], [-4.616, -9.722, 20.8], [-3.302, -7.242, 20.813], [-7.276, -9.703, 20.78], [-5.948, -12.203, 20.837], [-4.617, -14.705, 20.814], [-3.303, -12.186, 20.82], [-7.274, -14.723, 20.813], [-5.96, -17.203, 20.801], [-3.3, -17.182, 20.78], [-3.304, -5.571, 22.993], [-5.949, -5.571, 22.993], [-4.626, -8.064, 22.993], [-3.304, -10.558, 22.993], [-7.271, -8.064, 22.993], [-5.949, -10.558, 22.993], [-4.626, -13.052, 22.993], [-3.304, -15.545, 22.993], [-7.271, -13.052, 22.993], [-5.949, -15.545, 22.993], [-4.626, -18.039, 22.993], [-7.271, -18.039, 22.993], [-4.626, -4.74, 25.149], [-7.271, -4.74, 25.149], [-5.949, -7.233, 25.149], [-4.626, -9.727, 25.149], [-3.304, -7.233, 25.149], [-7.271, -9.727, 25.149], [-5.949, -12.22, 25.149], [-4.626, -14.714, 25.149], [-3.304, -12.22, 25.149], [-7.271, -14.714, 25.149], [-5.949, -17.207, 25.149], [-3.304, -17.207, 25.149]]}, "structure_relaxed_by_DFT": {"cell_angstrom": [[-5.29, 0.0, 0.0], [0.0, -14.961, 0.0], [0.0, 0.0, 30.649]], "elements": ["O", "O", "O", "O", "Re", "Re", "Re", "Re", "O", "O", "O", "O", "O", "O", "O", "O", "O", "O", "O", "O", "Re", "Re", "Re", "Re", "O", "O", "O", "O", "O", "O", "O", "O", "O", "O", "O", "O", "Re", "Re", "Re", "Re", "O", "O", "O", "O", "O", "O", "O", "O", "O", "O", "O", "O", "Re", "Re", "Re", "Re", "O", "O", "O", "O", "O", "O", "O", "O", "Os", "Os", "Os", "Os", "Os", "Os", "Os", "Os", "Os", "Os", "Os", "Os", "Os", "Os", "Os", "Os", "Os", "Os", "Os", "Os", "Os", "Os", "Os", "Os", "Os", "Os", "Os", "Os", "Os", "Os", "Os", "Os", "Os", "Os", "Os", "Os", "Os", "Os", "Os", "Os", "Os", "Os", "Os", "Os", "Os", "Os", "Os", "Os"], "positions_angstrom": [[-0.023, -11.22, 5.5], [-0.023, -7.48, 5.5], [-0.023, -3.739, 5.5], [-0.023, -14.96, 5.5], [-5.28, -11.224, 7.196], [-5.28, -7.484, 7.196], [-5.28, -3.743, 7.196], [-5.28, -0.003, 7.196], [-5.279, -9.351, 7.261], [-5.279, -5.611, 7.261], [-5.279, -1.871, 7.261], [-5.279, -13.092, 7.261], [-3.839, -11.221, 8.269], [-3.839, -7.48, 8.269], [-3.839, -3.74, 8.269], [-3.839, -14.961, 8.269], [-1.383, -11.221, 8.324], [-1.383, -7.48, 8.324], [-1.383, -3.74, 8.324], [-1.383, -14.961, 8.324], [-2.642, -11.221, 9.772], [-2.642, -7.48, 9.772], [-2.642, -3.74, 9.772], [-2.642, -14.961, 9.772], [-2.646, -9.35, 9.753], [-2.646, -5.61, 9.753], [-2.646, -1.87, 9.753], [-2.646, -13.091, 9.753], [-1.322, -11.221, 11.059], [-1.322, -7.481, 11.059], [-1.322, -3.74, 11.059], [-1.322, 0.0, 11.059], [-3.967, -11.221, 11.059], [-3.967, -7.481, 11.059], [-3.967, -3.74, 11.059], [-3.967, 0.0, 11.059], [-0.01, -11.234, 12.359], [0.012, -7.466, 12.36], [0.011, -3.753, 12.359], [-0.01, 0.015, 12.359], [-5.29, -9.35, 12.462], [-5.272, -5.61, 12.314], [-5.289, -1.869, 12.462], [-5.309, -13.09, 12.314], [-4.003, -11.359, 13.767], [-3.99, -7.377, 13.792], [-3.99, -3.842, 13.79], [-4.005, -14.816, 13.767], [-1.294, -11.323, 13.798], [-1.282, -7.337, 13.771], [-1.282, -3.876, 13.774], [-1.296, -14.857, 13.797], [-2.692, -11.212, 14.948], [-2.595, -7.479, 14.948], [-2.598, -3.731, 14.949], [-2.696, -14.96, 14.949], [-2.642, -9.348, 14.746], [-2.661, -5.607, 15.285], [-2.647, -1.866, 14.745], [-2.63, -13.088, 15.286], [-3.249, -10.922, 16.632], [-2.022, -7.776, 16.63], [-2.044, -3.44, 16.632], [-3.272, -0.295, 16.629], [-3.337, -5.597, 18.666], [-5.925, -5.596, 18.673], [-4.644, -8.073, 18.675], [-3.306, -10.63, 18.594], [-7.281, -8.035, 18.591], [-5.938, -10.583, 18.668], [-4.662, -13.075, 18.672], [-3.306, -15.516, 18.592], [-7.25, -13.079, 18.665], [-5.943, -15.552, 18.674], [-4.648, -18.065, 18.668], [-7.282, -18.111, 18.593], [-4.629, -4.723, 20.71], [-7.277, -4.729, 20.73], [-5.96, -7.231, 20.704], [-4.627, -9.731, 20.712], [-3.307, -7.219, 20.712], [-7.282, -9.708, 20.704], [-5.957, -12.204, 20.709], [-4.626, -14.711, 20.704], [-3.309, -12.21, 20.729], [-7.28, -14.7, 20.712], [-5.96, -17.211, 20.711], [-3.304, -17.189, 20.704], [-3.309, -5.586, 22.844], [-5.954, -5.586, 22.844], [-4.631, -8.079, 22.844], [-3.309, -10.573, 22.844], [-7.276, -8.079, 22.844], [-5.954, -10.573, 22.844], [-4.631, -13.066, 22.844], [-3.309, -15.56, 22.844], [-7.276, -13.066, 22.844], [-5.954, -15.56, 22.844], [-4.631, -18.054, 22.844], [-7.276, -18.054, 22.844], [-4.631, -4.755, 25.0], [-7.276, -4.755, 25.0], [-5.954, -7.248, 25.0], [-4.631, -9.742, 25.0], [-3.309, -7.248, 25.0], [-7.276, -9.742, 25.0], [-5.954, -12.235, 25.0], [-4.631, -14.729, 25.0], [-3.309, -12.235, 25.0], [-7.276, -14.729, 25.0], [-5.954, -17.222, 25.0], [-3.309, -17.222, 25.0]]}, "notes_on_the_results": {"warnings": ["The film wasn't laid on the reconstruction whose surface energy is given, but on a costlier one. On the lower one its height, its structure and any barrier could differ a good deal."], "why_null": "Values of work_of_adhesion_J_per_m2, work_to_part_J_per_m2, work_to_part_before_sides_relax_J_per_m2, work_to_part_by_PET_MAD_J_per_m2, given_back_as_sides_relax_J_per_m2 and contact_angle_degrees that aren't known to be sound are left out."}, "run_times": ["search of a film's placings with PET-MAD (112 atoms): 130 s on 16 vCPUs (AMD EPYC).", "r²SCAN+rVV10 relaxation of a slab, 5 runs (48 to 112 atoms): 44 to 302 s each on 16 vCPUs (AMD EPYC, Intel Xeon)."]}